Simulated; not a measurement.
{"formula": "NiIrZn2", "space_group": "P4/mmm", "property": "phonon-limited electrical resistivity", "method": {"name": "Harmonic phonons and their coupling to the electrons by linear response in PBEsol, with spin–orbit coupling, and then the Boltzmann equation, whose result our own script scales to the converged plasma energy", "program": "dft", "known_error": "In our tests on 16 heavy metals it gave 0.6 to 1.3 times the measured resistivities, and typically 0.85 times."}, "notes": ["The mesh of phonons stands for a supercell 12 Å wide. The electrons' smearing of 0.4 eV, with which the phonons were calculated, can hide a weak charge-density wave. For the sums over the Fermi surface, the phonons and their coupling were interpolated onto a much denser mesh.", "The resistivity that is given without an axis is the inverse of the conductivity's mean over directions, the mean free path is a mean too, and the plasma energy a root mean square.", "In our tests on 19 superconductors, which were without spin–orbit coupling, λ in PBEsol missed the value inferred from experiment by a factor of 1.4 on average.", "It's in PBEsol since we don't run r²SCAN's linear response with spin–orbit coupling."], "caution": "Some of these results are doubtful; see the notes after them.", "structure": {"cell": {"a": 4.075, "c": 3.056}, "sites": [["Ni", "1a", 0, 0, 0], ["Ir", "1c", 0.5, 0.5, 0], ["Zn", "2e", 0, 0.5, 0.5]], "relaxed_in": "r²SCAN", "starting_structure": "a calculated one from the Alexandria database"}, "values": {"resistivity_300K_microohm_cm": 6.0, "resistivity_by_axis_300K_microohm_cm": {"a": 5.4, "c": 7.8}, "resistivity_rise_300K_percent_per_K": 0.35, "resistivity_77K_microohm_cm": 1.1, "resistivity_of_8nm_wire_along_best_of_three_axes_300K_microohm_cm": 19, "current_weighted_mean_free_path_300K_nm": 23, "drude_lifetime_300K_fs": 31, "electronic_thermal_conductivity_by_wiedemann_franz_300K_W_per_m_K": 120, "plasma_energy_eV": 5.1, "plasma_energy_by_axis_eV": {"a": 5.3, "c": 4.6}, "root_mean_square_fermi_speed_1e6_m_per_s": 0.64, "states_of_both_spins_at_fermi_level_per_eV_per_atom": 0.31, "electron_phonon_coupling_lambda": 0.13, "transport_electron_phonon_coupling": 0.14, "phonon_energy_below_which_half_of_the_transport_coupling_lies_meV": 12, "phonon_energy_below_which_half_of_the_resistivity_at_77K_lies_meV": 10}, "ground_state": {"method": "r²SCAN", "program": "dft", "energy_above_hull_meV_per_atom": 0, "magnetic_order": "none"}, "notes_on_the_results": {"notes": ["The values aren't for the structure given, but for the one to which it relaxes again in PBEsol without spin–orbit coupling, where its volume is 1.0% smaller.", "In μΩ cm, the resistivity is 1207 times the transport coupling, λ_tr, over the square of the plasma energy in eV, times 0.97 for how fully 300 K excites the phonons, and times 0.96 for the rest: the current favours the states that scatter least, and the bands change within kT of the Fermi level. The rise with temperature and the value at 77 K are by Ziman's formula, which at 77 K lay 10 to 80% above the full Boltzmann equation in our tests.", "The wire is a square one along a, the best of three directions at right angles, whose walls scatter every electron diffusely. Wires in other directions may differ: in our two tests on cubic metals, they gave up to 7% more in NiAl, and about twice as much in ReO₃.", "The mean free path isn't scaled to the converged plasma energy, and its convergence with the mesh for the Fermi surface wasn't checked. With an eighth of the points on the mesh for the Fermi surface, the resistivity comes out 1% higher, and the wire's differs by 1%. The full mesh's density of states is within 3% of the converged one. The phonons' own mesh wasn't refined. At q = (0.5, 0, 0), q = (0.5, 0, 0.5), q = (0.5, 0.5, 0) and q = (0.5, 0.5, 0.5) in the reciprocal axes of the cell that is given, where a distortion would double the primitive cell, the phonons are merely interpolated, so an instability there could be missed.", "The remaining notes are on the crystal's structure and ground state.", "Learned potentials relaxed some other structures of this formula and put them higher, and DFT didn't calculate them, so one may still be lower."]}, "run_times": {"this_property": ["PBEsol single point (4 atoms, 160 k-points): 5 s on 4 vCPUs (Intel Xeon).", "PBEsol relaxation, 2 runs (4 atoms): 9 s (768 k-points, 4 steps) and 30 s (4,312 k-points, 5 steps) on 4 vCPUs (Intel Xeon).", "PBEsol+SOC DFPT electron–phonon coupling with its ground state, Boltzmann resistivity and Eliashberg equations (4 atoms, 972 k-points, 36-point q-mesh, 18,432-point fine k- and q-mesh): 18 min on 60 vCPUs (Intel Xeon).", "Together these used 18 vCPU-hours."]}}